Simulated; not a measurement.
{"property": "binding energies and charge levels of a defect pair", "host": "silicon", "formula": "Si", "space_group": "Fd-3m", "defect": "Sb on a site of Si next to Te on a site of Si", "symbol": "Sb_Si–Te_Si", "method": "The defects' values and the gaps are calculated by DFT, and not measured. The main ones are the hybrid HSE06's, with r²SCAN's beside them where those were obtained. The program is the DFT code, a plane-wave PAW code, at 420 eV, with one mean-value k-point in each supercell. In every functional the cell is held at r²SCAN's lattice, and the host's sites and the distances between them are r²SCAN's. At each charge r²SCAN relaxed many starts in the small cell (sites, bonds made or broken, spins and random moves), and the best of those in the main cell. HSE06 then relaxed the best few at the charges that might be stable, with further starts where a carrier might settle on one atom. In the main cell the lowest states' energies add r²SCAN's change from that k-point to a 2×2×2 mesh. Charged cells have Kumagai and Oba's correction (Phys. Rev. B 89, 195205), by our own code, with the static permittivity. Band edges are the perfect crystal's in the same functional, a hybrid's from a coarse mesh plus r²SCAN's change to a fine one, and they aren't shifted to the measured gap. As a check of the size, r²SCAN's lowest structures were relaxed again in the large cell. There is no spin–orbit coupling, dispersion term or vibrational energy. Each run's spin is collinear and fixed. Open shells with no net spin were tried only on dangling bonds in a covalent crystal, or where some moments had turned over by themselves. Holes on separate anions were mostly tried only with parallel spins, so their net spin is undecided.", "known_error": "Against 60 measured levels of pairs, most of them in Si and none a deep one in an oxide, this method's HSE06 missed by 0.09 eV on average and by at most 0.42, so close levels or spins may be in the wrong order, and 14 of the 60 came out metastable or at or beyond a band's edge. Against 18 measured binding energies HSE06 missed by 0.21 eV on average and by at most 0.74, nearly always binding too strongly. Other functionals' values weren't checked against measurements. Levels in wide-gap oxides and nitrides are probably less sure, since they move with the share of exact exchange. The large cell moved about 95% of r²SCAN's levels and bindings by 0.09 eV or less, though it tends to move a layered host's further. Searching 61 defects again, with three times the random moves, found a lower state in HSE06 for 5 of them, by 0.2 to 0.5 eV, and at 7 of 183 stable charges.", "definitions": "The two parts are nearest neighbours of their kinds of site, and an interstitial lies beside its partner or on an atom beside it. A binding energy is the separate parts' energy less the pair's, so it's positive where they attract. At a fixed charge the parts share it in the cheapest way that their counted states allow, which may leave a hole (h⁺) or an electron (e⁻) to the crystal. At a given Fermi level each has its own stable charge, and electrons come and go at that level. A neutral defect is the lowest of its neutral state and its charged ones with their carriers given to the crystal, at the band's edge or self-trapped. Each charge has the lowest sites, shape and spin that were found for it, so a level may join states on unlike sites. Levels are thermodynamic. Stable charges, structures and unlabelled values are HSE06's. A level at or just beyond an edge is of a localised state, and may lie inside the real gap, above all where HSE06's is too narrow. Another functional's values are for the same charges, from its own valence band, and may lie outside its own gap. They're left out where no such state was obtained in it, or its lowest isn't counted. A state isn't counted if a carrier has over 30% of its weight spread on the far half of the atoms, so shallow, hydrogen-like levels are missing, and such a donor or acceptor shows as charged across the gap. Nor is one in which the host breaks down at an extreme charge, by joining its anions with more holes than the parts bring or by further atoms leaving their sites, though most that have a milder charge's shape do count, as do most pairs with v_O at +2. Such states weren't searched in full. A state's energy is its cell's less the perfect cell's, with its electrons exchanged at the valence band's top and no reservoir for its atoms. Its nearest atoms are in Å from its middle. An atom's moment is the spin in its share of the cell, which can be a neighbour's dangling bond's. A small v is a vacancy.", "notes_with_values_in_HSE06_unless_they_name_another_method": [], "band_gap_eV": {"HSE06": 1.14, "r2SCAN": 0.77}, "binding_energies": {"at_fixed_charge": [{"reaction": "Sb_Si(+1) + Te_Si(+2) → Sb_Si–Te_Si(+3)", "binding_eV": {"HSE06": -1.03, "r2SCAN": -0.99, "r2SCAN_in_the_large_cell": -0.98}}, {"reaction": "Sb_Si(+1) + Te_Si(+1) → Sb_Si–Te_Si(+2)", "binding_eV": {"HSE06": -0.38, "r2SCAN": -0.41, "r2SCAN_in_the_large_cell": -0.39}}, {"reaction": "Sb_Si(+1) + Te_Si(0) → Sb_Si–Te_Si(+1)", "binding_eV": {"HSE06": 0.39, "r2SCAN": 0.18, "r2SCAN_in_the_large_cell": 0.18}}, {"reaction": "Sb_Si(+1) + Te_Si(0) + e⁻ → Sb_Si–Te_Si(0)", "binding_eV": {"HSE06": 0.47}}], "by_fermi_level_in_HSE06": [{"fermi_level": "the valence band's top", "reaction": "Sb_Si(+1) + Te_Si(+2) → Sb_Si–Te_Si(+3)", "binding_eV": {"HSE06": -1.03}}, {"fermi_level": "mid-gap", "reaction": "Sb_Si(+1) + Te_Si(+2) + 2 e⁻ → Sb_Si–Te_Si(+1)", "binding_eV": {"HSE06": -0.22}}, {"fermi_level": "the conduction band's bottom", "reaction": "Sb_Si(+1) + Te_Si(0) + e⁻ → Sb_Si–Te_Si(0)", "binding_eV": {"HSE06": 0.47}}], "between_neutral_defects_in_HSE06": {"binding_eV": {"HSE06": 0.47}, "with_their_carriers_in_the_crystal": ["Sb_Si(+1)"]}, "further_apart_in_r2SCAN": {"charge": 3, "about": "Some pairings beyond nearest neighbours, on the nearest pair's kinds of site, each relaxed once at its spin, with no search. A negative energy means that it's bound more strongly.", "pairings": [{"sites_apart_Å": 3.85, "energy_above_the_nearest_pair_eV": {"r2SCAN": -0.35}}, {"sites_apart_Å": 4.52, "energy_above_the_nearest_pair_eV": {"r2SCAN": -0.47}}, {"sites_apart_Å": 5.45, "energy_above_the_nearest_pair_eV": {"r2SCAN": -0.53}}]}}, "stable_charges_in_HSE06": [3, 2, 1, 0], "charge_transition_levels": [{"transition": "(+3/+2)", "above_valence_band_eV": {"HSE06": 0.08, "r2SCAN": -0.18, "r2SCAN_in_the_large_cell": -0.18}, "below_conduction_band_in_HSE06_eV": 1.06}, {"transition": "(+2/+1)", "above_valence_band_eV": {"HSE06": 0.25, "r2SCAN": 0.09, "r2SCAN_in_the_large_cell": 0.09}, "below_conduction_band_in_HSE06_eV": 0.9}, {"transition": "(+1/0)", "above_valence_band_eV": {"HSE06": 1.06, "r2SCAN": 0.71, "r2SCAN_in_the_large_cell": 0.7}, "below_conduction_band_in_HSE06_eV": 0.08}], "parts_alone": {"Sb_Si": {"stable_charges_in_HSE06": [1], "charge_transition_levels": []}, "Te_Si": {"stable_charges_in_HSE06": [2, 1, 0], "charge_transition_levels": [{"transition": "(+2/+1)", "above_valence_band_eV": {"HSE06": 0.74, "r2SCAN": 0.4, "r2SCAN_in_the_large_cell": 0.4}, "below_conduction_band_in_HSE06_eV": 0.41}, {"transition": "(+1/0)", "above_valence_band_eV": {"HSE06": 1.01, "r2SCAN": 0.68, "r2SCAN_in_the_large_cell": 0.66}, "below_conduction_band_in_HSE06_eV": 0.13}]}}, "states": [{"method": "HSE06, with r²SCAN's change to the finer mesh in its energy", "charge": 3, "stable_for_fermi_levels_eV": [0.0, 0.08], "net_spin_μB": 0, "structure": "One Sb lies on a 4-fold site of Si, with 3 Si at 2.55 to 2.56 Å and 1 Te at 2.81 Å. One Te lies on a 4-fold site of Si, with 3 Si at 2.62 Å and 1 Sb at 2.81 Å. Those two atoms are 2.81 Å apart.", "energy_eV": {"HSE06": -12198.8}, "of_which_Kumagai_Oba_correction_eV": 1.238, "nearest_atoms": ["Sb -0.81 0.80 0.81", "Te 0.81 -0.80 -0.81", "Si -2.17 -0.88 2.17", "Si -2.16 2.17 -0.87", "Si 0.87 2.17 2.16", "Si 2.26 0.83 -2.26", "Si 2.25 -2.26 0.82", "Si -0.82 -2.26 -2.25"]}, {"method": "HSE06, with r²SCAN's change to the finer mesh in its energy", "charge": 2, "stable_for_fermi_levels_eV": [0.08, 0.25], "net_spin_μB": 1, "structure": "One Sb lies 0.53 Å from a 4-fold site of Si, with 3 Si at 2.51 to 2.52 Å and 1 Te at 3.04 Å. One Te lies on a 4-fold site of Si, with 3 Si at 2.58 Å and 1 Sb at 3.04 Å. Those two atoms are 3.04 Å apart. Its largest moments, in μB, are 0.40 on Sb and 0.12 on Te.", "energy_eV": {"HSE06": -12198.719}, "of_which_Kumagai_Oba_correction_eV": 0.622, "nearest_atoms": ["Sb -0.88 0.88 0.88", "Te 0.88 -0.88 -0.88", "Si -2.11 2.12 -0.93", "Si 0.93 2.11 2.11", "Si -2.11 -0.94 2.11", "Si 2.32 -2.33 0.70", "Si -0.70 -2.33 -2.32", "Si 2.32 0.70 -2.32"]}, {"method": "HSE06, with r²SCAN's change to the finer mesh in its energy", "charge": 1, "stable_for_fermi_levels_eV": [0.25, 1.06], "net_spin_μB": 0, "structure": "One Sb lies on a 4-fold site of Si, with 3 Si at 2.54 to 2.55 Å and 1 Te at 3.30 Å. One Te lies between the sites, with 6 Si at 2.54 to 3.18 Å and 1 Sb at 3.30 Å. A 4-fold site of Si is empty, 2.23 Å from the Sb and 1.06 Å from the Te. Those two atoms are 3.30 Å apart.", "energy_eV": {"HSE06": -12198.474}, "of_which_Kumagai_Oba_correction_eV": 0.205, "nearest_atoms": ["Sb 1.06 -1.07 -1.06", "Te -0.84 0.85 0.84", "Si -1.78 1.78 -1.33", "Si 1.33 1.78 1.78", "Si 2.60 -2.60 0.26", "Si -0.26 -2.60 -2.60", "Si -1.78 -1.32 1.78", "Si 2.60 0.26 -2.60", "Si -3.04 3.04 0.22", "Si -0.22 3.04 3.04", "Si -3.04 0.22 3.04"], "next_state_found": {"method": "HSE06, with r²SCAN's change to the finer mesh in its energy", "higher_by_eV": {"HSE06": 0.04}, "net_spin_μB": 0, "structure": "One Sb lies between the sites, with 6 Si at 2.51 to 3.14 Å. One Te lies on a 4-fold site of Si, with 3 Si at 2.58 to 2.59 Å. A 4-fold site of Si is empty, 1.08 Å from the Sb and 2.30 Å from the Te. Those two atoms are 3.38 Å apart."}}, {"method": "HSE06, with r²SCAN's change to the finer mesh in its energy", "charge": 0, "stable_for_fermi_levels_eV": [1.06, 1.14], "net_spin_μB": 1, "structure": "One Sb lies on a 4-fold site of Si, with 3 Si at 2.54 to 2.55 Å and 1 Te at 3.25 Å. One Te lies between the sites, with 6 Si at 2.56 to 3.22 Å and 1 Sb at 3.25 Å. A 4-fold site of Si is empty, 2.24 Å from the Sb and 1.01 Å from the Te. Those two atoms are 3.25 Å apart. Its largest moments, in μB, are 0.10 on Si and 0.10 on Si.", "energy_eV": {"HSE06": -12197.411}, "of_which_Kumagai_Oba_correction_eV": 0, "nearest_atoms": ["Sb 1.05 -1.07 -1.05", "Te -0.81 0.83 0.81", "Si 2.59 -2.59 0.28", "Si -0.28 -2.59 -2.59", "Si 2.58 0.28 -2.58", "Si -1.80 -1.31 1.80", "Si 1.34 1.80 1.83", "Si -1.83 1.80 -1.34", "Si -3.05 3.04 0.23", "Si -0.23 3.04 3.05", "Si -3.05 0.23 3.05"]}, {"method": "HSE06, with r²SCAN's change to the finer mesh in its energy", "charge": -1, "stable_for_fermi_levels_eV": null, "net_spin_μB": 0, "structure": "One Sb lies on a 4-fold site of Si, with 3 Si at 2.54 to 2.55 Å and 1 Te at 3.23 Å. One Te lies 0.98 Å from a 4-fold site of Si, with 6 Si at 2.58 to 3.23 Å and 1 Sb at 3.23 Å. Those two atoms are 3.23 Å apart.", "energy_eV": {"HSE06": -12196.134}, "of_which_Kumagai_Oba_correction_eV": -0.037}], "search": {"charges_tried": [-3, -2, -1, 0, 1, 2, 3, 4, 5], "r2SCAN_relaxations_in_the_small_cell": 305, "r2SCAN_relaxations_in_the_main_cell": 24, "HSE06_relaxations": 10}, "host_crystal": {"lattice": "relaxed in r²SCAN", "primitive_cell_Å": ["0.0000 2.7221 -2.7221", "-2.7221 -2.7221 0.0000", "0.0000 2.7221 2.7221"], "atoms_Å": ["Si -2.0415 0.6805 -2.0416", "Si -0.6805 2.0416 2.0416"], "static_permittivity_in_r2SCAN_xx_yy_zz": [11.7, 11.7, 11.7], "supercells": {"small": {"atoms": 64, "nearest_image_Å": 10.9}, "main": {"atoms": 216, "nearest_image_Å": 16.3, "matrix": [[-3, -6, -3], [-3, 0, 3], [-3, 0, -3]], "k_point": [0.23, -0.23, -0.25]}, "large": {"atoms": 512, "nearest_image_Å": 21.8}}}, "run_times": ["search of many r²SCAN relaxations, four at a time, in the small cell, 13 runs (64 atoms): 256 to 953 s each on 16 vCPUs (AMD EPYC, Intel Xeon).", "r²SCAN relaxation, in the main cell, 28 runs: 70 to 464 s each on 8 vCPUs (AMD EPYC, Intel Xeon).", "HSE06 band edges, in the primitive cell (2 atoms): 7 s on 32 vCPUs (AMD EPYC).", "r²SCAN band edges, in the primitive cell, 2 runs (2 atoms): 6 to 14 s each on 32 vCPUs (AMD EPYC).", "HSE06 relaxation, in the main cell, 11 runs: 7 to 20 s each on one H100.", "r²SCAN single point, in the main cell on 2×2×2 k-points, 17 runs: 87 to 315 s each on 16 vCPUs (AMD EPYC).", "r²SCAN single point, in the main cell, 6 runs: 60 to 342 s each on 8 vCPUs (AMD EPYC, Intel Xeon).", "r²SCAN relaxation, in the large cell: 113 s on 32 vCPUs (AMD EPYC).", "r²SCAN relaxation, in the large cell, 5 runs: 8 to 16 s each on one H100."]}